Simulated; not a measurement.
{"formula": "Cu2TiSe3", "space_group": "C2/m", "property": "relaxed structure and formation energy", "method": {"name": "r²SCAN", "program": "dft", "known_error": "On compounds other than oxides and halides in our tests, it missed measured formation enthalpies by 0.06 eV per atom and volumes by 1.6% on average. Its competing phases and elements may have used any of our builds. Put on one zero, their energies agreed within 0.13 meV per atom in nine of ten, but about one magnetic run in fifty ended in another state."}, "notes": ["A learned potential took the relaxation's first steps, and DFT finished it. No distortion of lower symmetry was looked for, except any that an order of spins or orbitals brings, so the crystal may be unstable against one.", "The hull is built from a list of measured and predicted phases of these elements, in the same method. Most of those were relaxed by a learned potential and then loosely by DFT, which in a few left the potential's cell as it was.", "In our tests the cohesive energies of 22 transition metals missed by 0.4 eV per atom on average, and a compound carries its elements' errors in proportion.", "A label such as Cu1 counts that element's sites, in the structure's order.", "The formation energy is relative to fcc Cu, ω-Ti (lower in r²SCAN than its usual form) and trigonal Se.", "Our list of phases has no other structure of this formula, so none was compared.", "r²SCAN puts Cu's and Ag's filled d levels too high, so such a compound's gap is typically 0.6 to 1.1 eV too narrow, and can close."], "caution": "Some of these results are doubtful; see the notes after them.", "structure": {"cell": {"a": 18.724, "b": 3.758, "c": 6.691, "beta": 95.09}, "sites": [["Cu", "4i", 0.0418, 0, 0.1635], ["Cu", "4i", 0.2898, 0, 0.5626], ["Ti", "4i", 0.3532, 0, 0.9427], ["Se", "4i", 0.0901, 0, 0.8431], ["Se", "4i", 0.2448, 0, 0.2107], ["Se", "4i", 0.4172, 0, 0.6409]], "relaxed_in": "r²SCAN", "before_relaxation": {"source": "a calculated one, made by putting other elements into a structure from the Materials Project or the Crystallography Open Database and relaxing it with the learned potential PET-OMat", "space_group": "C2/m", "cell": {"a": 18.825, "b": 3.761, "c": 6.748, "beta": 95.08}, "sites": [["Cu", "4i", 0.042, 0, 0.1639], ["Cu", "4i", 0.2909, 0, 0.5583], ["Ti", "4i", 0.353, 0, 0.9377], ["Se", "4i", 0.0905, 0, 0.8446], ["Se", "4i", 0.2451, 0, 0.2079], ["Se", "4i", 0.4179, 0, 0.6377]]}}, "values": {"formation_energy_eV_per_atom": -0.763, "energy_above_hull_meV_per_atom": 0, "cohesive_energy_eV_per_atom": 4.11, "band_gap_eV": 0.33, "gap_is_direct": false, "least_direct_gap_eV": 0.47, "density_g_per_cm3": 5.83, "volume_Å3_per_atom": 19.54, "magnetic_order": "none", "dimensions_of_bonding": 3, "is_polar": false, "nearest_neighbours_Å": {"Cu–Se": 2.38, "Ti–Se": 2.44}, "neighbours": {"Cu1": "4 Se (2 at 2.38, 1 at 2.40 and 1 at 2.47 Å), 1 Cu at 2.58 Å and 2 Ti at 2.85 Å [CuSe₄ tetrahedron, angles 104 to 116°]", "Cu2": "4 Se (1 at 2.40, 1 at 2.43 and 2 at 2.53 Å), 2 Cu at 2.50 Å and 1 Ti at 2.71 Å [CuSe₄ tetrahedron, angles 96 to 120°]", "Ti": "6 Se at 2.44 to 2.83 Å and 3 Cu (1 at 2.71 and 2 at 2.85 Å) [TiSe₆ octahedron, uneven bonds, angles 75 to 105°]", "Se1": "2 Cu at 2.40 and 2.47 Å and 2 Ti at 2.54 Å", "Se2": "3 Cu (1 at 2.43 and 2 at 2.53 Å) and 3 Ti (2 at 2.76 and 1 at 2.83 Å)", "Se3": "3 Cu (2 at 2.38 and 1 at 2.40 Å) and 1 Ti at 2.44 Å"}, "shortest_distances_of_other_pairs_Å": {"Ti–Ti": 3.76}, "lowest_mixture_of_other_formulas": [{"formula": "Cu4TiSe4", "space_group": "I-42m", "share_of_atoms": 0.75, "formation_energy_eV_per_atom": -0.583, "structure_is_by_analogy": true}, {"formula": "TiSe2", "space_group": "P-3m1", "share_of_atoms": 0.25, "formation_energy_eV_per_atom": -1.297, "structure_is_from": "the Materials Project"}], "energy_above_that_mixture_meV_per_atom": -2}, "notes_on_the_results": {"notes": ["With a gap as narrow as this crystal's, r²SCAN can put the wrong valley lowest, as it does in Ge.", "Through its 4 Se, Cu1 shares edges with 1 Cu and 2 Ti, and corners with 4 Cu (Cu–Se–Cu 104 to 113°) and 2 Ti. Through its 4 Se, Cu2 shares a face with 1 Ti, edges with 2 Cu, and corners with 4 Cu (Cu–Se–Cu 96 to 113°) and 7 Ti. Through its 6 Se, Ti shares a face with 1 Cu, edges with 2 Cu and 4 Ti, and corners with 9 Cu.", "The relaxed crystal is itself among the listed phases, one built by analogy with a form of Cu₂TiTe₃.", "No moments survive from a start with parallel spins.", "The band gap is indirect, from Γ to a point near k = (0.33, 0, 0.33). The least direct gap lies at a point near k = (0.35, 0, 0.14). Here k is in the reciprocal axes of the conventional cell."]}, "run_times": {"relaxation_and_ground_state": ["The learned potential PET-MAD, first guess at the structure, which DFT may not use (12 atoms): 11 s on 4 vCPUs (AMD EPYC).", "r²SCAN single point, 4 runs (12 atoms): from 10 s (60 k-points, light settings) to 26 s (160 k-points) on 4 vCPUs (AMD EPYC), summing to 74 s.", "r²SCAN relaxation (12 atoms, 96 k-points, 6 steps): 13 s on 16 vCPUs (AMD EPYC).", "r²SCAN single point with band energies, 2 runs (12 atoms, 135 k-points): 9 s (bands at 35 k-points) and 17 s (bands at 138 k-points) on 16 vCPUs (AMD EPYC).", "r²SCAN single point with band energies (12 atoms, 135 k-points, bands at 20 k-points): 25 s on 4 vCPUs (AMD EPYC).", "Together these used 18 vCPU-minutes."]}}